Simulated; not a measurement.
{"property": "capture of carriers at a defect's level", "host": "wurtzite BeO", "formula": "BeO", "space_group": "P6_3mc", "defect": "B on a site of Be", "symbol": "B_Be", "level": "(+1/0)", "series": ["Capture at the levels of B_Be in wurtzite BeO", "Capture at the (+1/0) level of B_Be in wurtzite BeO, alone and with a neighbouring defect", "Capture at the (+1/0) level of defects on a site of Be in wurtzite BeO", "Capture at the (+1/0) level of B on a cation's site, in several hosts"], "method": "Every value is calculated by DFT, and not measured, in our plane-wave PAW DFT code. Each is under its method's name: the screened hybrid HSE06; DD-r²SCAN, which is r²SCAN with a share of 1/ε∞ = 0.338 of unscreened exact exchange; the middle-range hybrid HISS; or plain r²SCAN, whose gap is too narrow. The cell has 224 sites, on r²SCAN's lattice, with one mean-value k-point and smooth cutoffs centred on 510 eV (HSE06 and HISS) and 540 eV (DD-r²SCAN and r²SCAN). Each charge's start came from a search of many sites, shapes and spins in r²SCAN and HSE06, on an earlier build. HSE06 relaxed those starts. To find two states that a downhill path joins, one charge's structure is then given the other charge and relaxed. Each method relaxed both states at those spins, and followed each along the line through the minima, with closed shells kept unpolarised. Lower electronic states were searched for at both minima's structures, and not at the other points. The points take a looser SCF tolerance than the default, which moved a test's energy by under 0.2 meV. Where the carrier leaves its orbital on the defect, the difference of the two curves is extended as a straight line. Levels have Kumagai and Oba's correction (Phys. Rev. B 89, 195205), and count from that method's own band edges. The ions beyond the cell are added, as a second vibration that a point charge displaces, to the relaxation energies, Huang–Rhys factors, light, barriers and cross-sections. Cross-sections follow Alkauskas, Yan and Van de Walle (Phys. Rev. B 90, 075202), on each method's anharmonic curves. All take HSE06's electron–phonon coupling with the bands within 26 meV of the edge, uncorrected for the cell's charge, and a point charge's Sommerfeld factor at HSE06's harmonic mean mass. That analysis is by our own code. There is no spin–orbit coupling, dispersion term, vibrational entropy or narrowing of the gap by vibrations.", "lab_check": {"result": "This kind missed most of the marks that were set before it was compared with measurements. Only its levels passed. The figures are HSE06's, mostly for Si, Ge and GaN, and no gate oxide or silicon nitride was checked.", "levels": "Passed in HSE06 and DD-r²SCAN, and missed in the other two. 55 of 57 were found, and missed by 0.13 eV on average (10% of the gap), and by up to 0.67. DD-r²SCAN's missed by 0.13, HISS's by 0.18 and r²SCAN's by 0.28. Differences within a host missed by 0.14 eV, which is 90% of their mean size, though those over 0.2 eV had the right sign in 93% of pairs. The only three in oxides (Ga₂O₃ and ZnO) were all about 0.4 eV too shallow (34 to 71% of their depth). HSE06's gaps of GaN and AlN are 8% too narrow, and the other hybrids' 5 to 16% too wide. Oxides' gaps may be further off.", "relaxation_energies": "Missed. 20 were too large by 0.17 eV on average (53% of the measured mean), as an offset and not a factor, and the other hybrids' were larger still. In GaN about 0.07 eV of that comes from how the measured ones are defined. Changes within a host were good to 28%, and those over 0.1 eV had the right sign in 96% of pairs. Ten phonon energies were 37% too low, largely as they leave out the ions beyond the cell.", "light": "Missed. All 16 energies were too low, by 0.45 eV on average (17%; DD-r²SCAN's missed by 12% and HISS's by 11%) and by up to 1.3 in ZnO, though changes over 0.2 eV within a host all had the right sign. Ten widths in GaN were within 11% on average, but their order was unreliable.", "cross_sections": "Missed badly. 30 of 44 got a value. The 16 that release under three times their relaxation energy were off by a median factor of 10, and by up to 10⁵. The other 14 were off by a median factor of about 6,000, and by up to 10¹⁰ or more, nearly all too low, as were all 7 at attractive centres.", "barriers": "Missed. The cross-sections' own had a value for only 11, which missed by 0.02 eV on average, or as much as their size. Of the 16 classical barriers on the curves, 8 were under 0.1 eV, and the rest were 0.12 to 2.3 eV. So a high barrier or a small cross-section here doesn't show that the real capture is slow."}, "known_error": "A random sample, of 69 levels of 25 defects, was repeated in HSE06 in a cell about twice as large, at one k-point. In gaps over 2 eV the levels moved by 0.3% of the gap on average, the relaxation energies by 1.5% of their mean and the barriers by 5% of theirs. In narrower gaps those were 1.3%, 7% and 27%, the last mostly in a few cases. Cross-sections typically moved under twofold, but at worst by over 10⁵ (in Ge). By the later, fuller set of those repeats, about one in nine distances between the minima, and one in seven Huang–Rhys factors, moved by 10% or more. Searching 26 crossings in all coordinates changed their barriers by about 20% of their mean, and lowered 5 by over 0.1 eV. In a small cell, VASP's HSE06 repeated 172 sums of the two relaxation energies to 0.3% of their mean in the wider gaps, and to 0.5% in the narrower. In one more it ended in another electronic state, and was 55% higher. A barrier that rests on an extended curve is rough. Searching 61 defects again, with three times the random moves, found a lower state at 7 of their 183 stable charges (4%).", "definitions": "Q is the mass-weighted distance along the straight line from the higher charge's minimum (x = 0) to the lower's (x = 1). A charge's relaxation energy is its energy at the other's structure above its own minimum. Its phonon energy is from the cell's curvature along Q about that minimum, and its Huang–Rhys factor counts the phonons in its relaxation. A barrier on the curves is the least classical energy at which the two states meet, with the carrier at its band's edge. Tunnelling or a crossing off the line can make a real activation energy far lower, and a repulsive centre's field adds to it. Marcus's is (released − λ)²/4λ, for the mean relaxation energy λ, where the two are within twofold. A capture is inverted if it releases more than the final charge's relaxation energy. Light's energies are vertical ones, between the level and that band's edge. They're given where they lie in the gap and both charges keep the carrier on the defect, and don't show that it glows. A width is at half height, for a Gaussian. It takes one vibration along the line for all those in the cell, and so is narrower than they would give wherever soft and stiff ones both take part. A cross-section is for direct capture by many phonons alone, into one final structure, and is the coefficient over √(3kT/m), with the density-of-states mass. It leaves out capture through excited or hydrogen-like states, other vibrations, Auger capture and light, so a real one can be far larger. The carrier is taken to be in its band, though many oxides trap holes by themselves. A host's atom between the sites, with an empty site beside it, has sometimes just swung aside by about 1 Å, with its bonds whole. A small v is a vacancy.", "notes_with_values_in_HSE06_unless_they_name_another_method": ["Some of these results are doubtful; see the notes after them."], "band_gap_eV": {"HSE06": 9.56, "DD-r²SCAN": 11.71, "HISS": 10.84, "r²SCAN": 8.56}, "level_above_valence_band_eV": {"HSE06": 8.08, "DD-r²SCAN": 9.26, "HISS": 8.84, "r²SCAN": 7.2}, "distance_between_the_minima_u½Å": {"HSE06": 2.78, "DD-r²SCAN": 2.84, "HISS": 2.81, "r²SCAN": 2.75}, "longest_move_of_an_atom_Å": {"HSE06": 0.67, "DD-r²SCAN": 0.69, "HISS": 0.68, "r²SCAN": 0.67}, "part_of_each_relaxation_energy_from_ions_beyond_the_cell_eV": 0.35, "states": [{"charge": 1, "net_spin_μB": 0, "structure_in_HSE06": "One B lies on a 4-fold site of Be, with 4 O at 1.50 to 1.51 Å.", "relaxation_energy_eV": {"HSE06": 3.83, "DD-r²SCAN": 3.99, "HISS": 3.98, "r²SCAN": 3.81}, "phonon_energy_meV": {"HSE06": 109, "DD-r²SCAN": 110, "HISS": 111, "r²SCAN": 107}, "Huang_Rhys_factor": {"HSE06": 35.0, "DD-r²SCAN": 36.0, "HISS": 35.0, "r²SCAN": 35.0}}, {"charge": 0, "net_spin_μB": 1, "structure_in_HSE06": "One B lies 0.68 Å from a 4-fold site of Be, with 3 O at 1.48 Å and 2 Be at 2.15 Å.", "relaxation_is_a_rough_one_from_an_extended_curve_in": "HSE06, DD-r²SCAN, HISS and r²SCAN", "relaxation_energy_eV": {"HSE06": 3.48, "DD-r²SCAN": 4.04, "HISS": 3.94, "r²SCAN": 3.41}, "phonon_energy_meV": {"HSE06": 73, "DD-r²SCAN": 76, "HISS": 75, "r²SCAN": 73}, "Huang_Rhys_factor": {"HSE06": 46.0, "DD-r²SCAN": 51.0, "HISS": 50.0, "r²SCAN": 44.0}}], "electron_capture": {"reaction": "B_Be(+1) + e⁻ → B_Be(0)", "centre": "attractive", "energy_released_eV": {"HSE06": 1.48, "DD-r²SCAN": 2.46, "HISS": 2.0, "r²SCAN": 1.36}, "barrier_rests_on_an_extended_curve_in": "HSE06, DD-r²SCAN, HISS and r²SCAN", "Marcus's_barrier_eV": {"HSE06": 0.32, "DD-r²SCAN": 0.15, "HISS": 0.24, "r²SCAN": 0.35}, "absorbed_light_that_frees_the_carrier_eV": {"HSE06": 5.31, "DD-r²SCAN": 6.45, "HISS": 5.99, "r²SCAN": 5.17}, "doubts_on_the_cross_section": "An attractive centre often captures much faster through its hydrogen-like states.", "direct_multiphonon_cross_section_at_300_K_cm²": {"HSE06": 3.7e-19, "DD-r²SCAN": 5.5e-16, "HISS": 9.3e-18, "r²SCAN": 1.1e-19}, "its_range_among_the_hybrids_in_decades": 3.2, "in_HSE06": {"coupling_eV_per_u½Å": 0.066, "coupling_taken_at": "B_Be(0)", "Sommerfeld_factor_at_300_K": 18.0, "coefficient_at_300_K_cm³_per_s": 5.7e-12, "cross_section_cm²": {"150 K": 6.9e-20, "450 K": 5.1e-18}, "its_activation_energy_near_300_K_eV": 0.15}}, "hole_capture": {"reaction": "B_Be(0) + h⁺ → B_Be(+1)", "centre": "neutral", "energy_released_eV": {"HSE06": 8.08, "DD-r²SCAN": 9.26, "HISS": 8.84, "r²SCAN": 7.2}, "barrier_on_the_curves_eV": {"HSE06": "over 2.5", "DD-r²SCAN": "over 2.5", "HISS": "over 2.5"}, "Marcus's_barrier_eV": {"HSE06": 1.34, "DD-r²SCAN": 1.71, "HISS": 1.5, "r²SCAN": 0.89}, "emitted_light_eV": {"HSE06": 4.25, "DD-r²SCAN": 5.26, "HISS": 4.86, "r²SCAN": 3.39}, "its_width_at_0_K_eV": {"HSE06": 0.98, "DD-r²SCAN": 1.0, "HISS": 1.0, "r²SCAN": 0.98}, "direct_multiphonon_cross_section_at_300_K_cm²": {"HSE06": "under 1e-24", "DD-r²SCAN": "under 1e-24", "HISS": "under 1e-24", "r²SCAN": "under 1e-24"}, "in_HSE06": {"coupling_eV_per_u½Å": 0.03, "coupling_taken_at": "B_Be(0)", "Sommerfeld_factor_at_300_K": 1.0}}, "agreement_between_methods": {"the_level_lies": {"in the gap's upper half": "HSE06, DD-r²SCAN, HISS and r²SCAN"}, "the_lower_barrier_on_the_curves_is": {"the electron's": "HSE06, DD-r²SCAN, HISS and r²SCAN"}, "the_electron's_capture_is": {"not inverted": "HSE06, DD-r²SCAN, HISS and r²SCAN"}, "the_hole's_capture_is": {"inverted": "HSE06, DD-r²SCAN, HISS and r²SCAN"}, "range_of_λ_among_the_hybrids_as_percent_of_its_mean": 9}, "atoms_in_HSE06": {"orbital_that_takes_the_carrier": "By Löwdin's projections at x = 0.5 and one k-point, which can make like atoms differ, it has 56% on B1 (mostly p) and 6% on O2 (mostly p), and 1% on the half of the atoms that is furthest from the defect.", "bonds_and_near_distances_that_change_most_Å_from_+1_to_0": ["O2–B1 1.503 → 2.480", "Be4–B1 2.705 → 2.149", "Be2–B1 2.704 → 2.150", "Be5–O2 1.736 → 1.570", "O2–Be3 1.727 → 1.562", "Be1–O2 1.727 → 1.563"], "columns": "atom | place at x = 0, in Å from the defect's middle | move to x = 1, in Å | moments at x = 0 and 1, in μB | Bader charges likewise", "nearest_atoms": ["B1 | 0.00 0.00 0.00 | 0.56 0.32 0.20 | 0.00 0.39 | 2.40 1.71", "O1 | 0.00 1.42 -0.50 | -0.01 0.06 -0.03 | 0.00 0.09 | -1.70 -1.74", "O2 | -1.23 -0.71 -0.50 | -0.25 -0.15 -0.09 | 0.00 0.00 | -1.70 -1.71", "O3 | 1.23 -0.71 -0.50 | 0.05 -0.04 -0.03 | 0.00 0.09 | -1.70 -1.74", "O4 | 0.00 0.00 1.51 | 0.05 0.03 0.06 | 0.00 0.06 | -1.70 -1.73", "Be2 | 1.38 2.33 0.01 | 0.03 -0.04 0.03 | 0.00 0.06 | 1.75 1.75", "Be3 | -2.70 0.03 0.01 | 0.02 -0.06 -0.05 | 0.00 0.00 | 1.75 1.75", "Be4 | 2.71 0.03 0.01 | -0.02 0.05 0.03 | 0.00 0.06 | 1.75 1.75", "Be5 | -1.33 -0.77 -2.23 | -0.05 -0.03 0.08 | 0.00 0.00 | 1.75 1.75"]}, "curves_in_HSE06": {"columns": "x | Q in u½Å | the cell's energy in eV above its own minimum, of B_Be(+1) | of B_Be(0). Brackets mark a point that the curve leaves out, as one charge's electrons are changing their state there or before it, and a dash one that wasn't obtained.", "points": ["-0.37 | -1.02 | 2.676 | (4.153)", "-0.29 | -0.82 | 1.459 | (2.943)", "-0.21 | -0.59 | 0.635 | (2.124)", "-0.15 | -0.41 | 0.271 | (1.761)", "0.00 | 0.00 | 0.000 | (1.484)", "0.17 | 0.46 | 0.205 | (1.658)", "0.33 | 0.93 | 0.653 | 1.533", "0.50 | 1.39 | 1.214 | 0.939", "0.67 | 1.85 | 1.856 | 0.456", "0.83 | 2.32 | 2.598 | 0.125", "1.00 | 2.78 | 3.480 | 0.000", "1.18 | 3.28 | 4.635 | 0.174", "1.33 | 3.70 | 5.787 | 0.616", "1.49 | 4.14 | 7.202 | 1.406", "1.66 | 4.61 | 8.905 | 2.597"]}, "host_crystal": {"primitive_cell_Å": ["2.6907 0.0000 0.0000", "-1.3454 2.3303 0.0000", "0.0000 0.0000 4.3706"], "supercell_matrix": [[-3, -5, 1], [-5, -3, -1], [4, 1, -2]], "nearest_image_Å": 12.5, "means_over_directions_in_r²SCAN": {"optical_permittivity": 2.96, "static_permittivity": 6.98, "mean_longitudinal_optical_phonon_meV": 137}, "masses_of_one_band_and_valley_in_HSE06": {"electron": {"density_of_states": 0.57, "harmonic_mean": 0.57}, "hole": {"density_of_states": 1.5, "harmonic_mean": 0.88}}}, "notes_on_the_results": {"notes_with_values_in_HSE06_unless_they_name_another_method": ["B_Be(0) is never the lowest charge (a negative U), by at least 0.69 eV: +1 and -1 are equal at 7.40 eV from the valence band's edge.", "In HSE06, DD-r²SCAN, HISS and r²SCAN an atom moves by over 0.6 Å, so one straight vibration describes the change only roughly."]}, "run_times": ["HSE06 relaxation and search for lower electronic states in our DFT code, 3 runs (224 atoms): 15 to 18 s each on one H100.", "HSE06 in our DFT code: both charges' relaxations, the points of both curves, and the searches for lower electronic states (224 atoms): 138 s on one H100.", "HSE06 relaxation of the perfect supercell, and band edges in the primitive cell, in our DFT code (224 atoms): 22 s on one H100.", "HSE06 electron–phonon couplings with the band edges in our DFT code (224 atoms): 63 s on one H100.", "DD-r²SCAN in our DFT code: both charges' relaxations, the points of both curves, and the searches for lower electronic states (224 atoms): 193 s on one H100.", "DD-r²SCAN relaxation of the perfect supercell, and band edges in the primitive cell, in our DFT code (224 atoms): 14 s on one H100.", "HISS in our DFT code: both charges' relaxations, the points of both curves, and the searches for lower electronic states (224 atoms): 202 s on one H100.", "HISS relaxation of the perfect supercell, and band edges in the primitive cell, in our DFT code (224 atoms): 36 s on one H100.", "r²SCAN in our DFT code: both charges' relaxations, the points of both curves, and the searches for lower electronic states (224 atoms): 644 s on 32 vCPUs (AMD EPYC 9755).", "r²SCAN relaxation of the perfect supercell, and band edges in the primitive cell, in our DFT code (224 atoms): 10 s on 32 vCPUs (AMD EPYC)."]}